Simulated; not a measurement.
{"formula": "Pt2AgB2", "space_group": "I4/mmm", "property": "relaxed structure and formation energy", "method": {"name": "r²SCAN", "program": "our DFT code", "known_error": "On alloys and other crystals with few anions or none in our tests, it missed measured formation enthalpies by 0.05 eV per atom and volumes by 1.5% on average. Its competing phases and elements may have used any of our builds. Put on one zero, their energies agreed within 0.13 meV per atom in nine of ten, but about one magnetic run in fifty ended in another state."}, "notes": ["A learned potential took the relaxation's first steps, and DFT finished it. No distortion of lower symmetry was looked for, except any that an order of spins or orbitals brings, so the crystal may be unstable against one.", "The values with spin–orbit coupling rest on a further run, with no atom moved. All the others leave it out. In our tests on six compounds, our DFT code and VASP differed by 0.01 eV per atom on average in the coupling's effect on the formation energy.", "The hull is built from a list of measured and predicted phases of these elements, in the same method. Most of those were relaxed by a learned potential and then loosely by DFT, which in a few left the potential's cell as it was.", "In our tests the cohesive energies of 22 transition metals missed by 0.4 eV per atom on average, and a compound carries its elements' errors in proportion.", "The states at the Fermi level are averaged over about 0.1 eV.", "The formation energy is relative to fcc Pt, fcc Ag and α-rhombohedral B.", "Our list of phases has no other structure of this formula, so none was compared."], "values": {"formation_energy_eV_per_atom": -0.11, "energy_above_hull_meV_per_atom": 62, "cohesive_energy_eV_per_atom": 5.43, "band_gap_eV": 0.0, "states_at_fermi_level_per_eV_per_atom": 0.24, "unenhanced_sommerfeld_coefficient_mJ_per_K2_per_mol_of_atoms": 0.56, "density_g_per_cm3": 13.53, "volume_Å3_per_atom": 12.75, "magnetic_order": "none", "formation_energy_with_spin_orbit_eV_per_atom": -0.094, "band_gap_with_spin_orbit_eV": 0.0, "states_at_fermi_level_with_spin_orbit_per_eV_per_atom": 0.24, "dimensions_of_bonding": 3, "is_polar": false, "nearest_neighbours_Å": {"Pt–B": 2.13, "Pt–Ag": 2.84}, "neighbours": {"Pt": "4 B at 2.13 Å and 4 Ag at 2.84 Å", "Ag": "8 Pt at 2.84 Å and 4 Ag at 3.19 Å", "B": "4 Pt at 2.13 Å and 4 B at 2.25 Å"}, "shortest_distances_of_other_pairs_Å": {"Pt–Pt": 3.19}, "lowest_mixture_of_other_formulas": [{"formula": "Pt3AgB", "space_group": "C2/m", "share_of_atoms": 0.667, "formation_energy_eV_per_atom": -0.258, "structure_is_from": "OQMD"}, {"formula": "B", "share_of_atoms": 0.267}, {"formula": "Ag", "share_of_atoms": 0.067}], "energy_above_that_mixture_meV_per_atom": 62}, "structure": {"cell": {"a": 3.185, "c": 12.568}, "sites": [["Pt", "4e", 0, 0, 0.362], ["Ag", "2a", 0, 0, 0], ["B", "4d", 0, 0.5, 0.25]], "relaxed_in": "r²SCAN", "before_relaxation": {"source": "a calculated one from the Alexandria database", "space_group": "I4/mmm", "cell": {"a": 3.216, "c": 12.653}, "sites": [["Pt", "4e", 0, 0, 0.3611], ["Ag", "2a", 0, 0, 0], ["B", "4d", 0, 0.5, 0.25]]}}, "notes_on_the_results": {"notes": ["No lower state came from starting with parallel spins."]}, "run_times": {"relaxation_and_ground_state": ["The learned potential PET-MAD, first guess at the structure, which DFT may not use (5 atoms): 14 s on 4 vCPUs (AMD EPYC).", "Our DFT code, r²SCAN single point, 5 runs (5 atoms): from 5 s (128 k-points, spin-polarised) to 8 s (512 k-points, spin-polarised, light settings) on 4 vCPUs (AMD EPYC), summing to 34 s.", "Our DFT code, r²SCAN relaxation (5 atoms, 576 k-points, 7 steps): 11 s on 4 vCPUs (AMD EPYC).", "Our DFT code, r²SCAN single point with band energies (5 atoms, 800 k-points, bands at 283 k-points): 11 s on 4 vCPUs (AMD EPYC).", "Our DFT code, r²SCAN single point with density of states (5 atoms, 486 k-points, 3,888-point k-mesh for the density of states): 13 s on 4 vCPUs (AMD EPYC).", "Our DFT code, r²SCAN+SOC single point with density of states (5 atoms, 486 k-points, 3,888-point k-mesh for the density of states): 14 s on 16 vCPUs (AMD EPYC).", "Together these used 9.3 vCPU-minutes."]}}